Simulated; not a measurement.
{"material": "amorphous Ge₂₆As₁₉Sn₅Te₅₀", "family": "selector and phase-change alloys", "design": {"base": "Te", "second": "Ge", "second_percent": 26, "third": "Sn", "third_percent": 5, "fourth": "As", "fourth_percent": 19}, "nominal_atomic_percent": {"As": 19.0, "Ge": 26.0, "Sn": 5.0, "Te": 50.0}, "method": "One cell of this glass, which learned potentials quenched from the melt and DFT then relaxed. One cell's values scatter about the glass's. The melts were cooled under a load, which was chosen to bring six trial glasses near their measured densities. So fast a quench leaves more disorder than a real glass has, and the composition may really crystallise or unmix. VASP then calculated the cells in r²SCAN+rVV10 at one k-point, without spin. A cell counts as relaxed if no force is over 0.15 eV/Å. A learned potential proposes how the ions follow a strain or a field, and directions in which it slides are pinned. That can leave one cell's modulus a fifth too high. The moduli are Voigt's averages, an upper bound. Neighbours are counted within 0.4 Å of the sum of their covalent radii but not across four-membered rings, and their means are over the atoms. The mean bond length averages each kind of bond's median. The formation energy is from the elements' crystals and molecules, whose runs had their own cutoff and k-meshes, with no correction. The electrons' responses are plain r²SCAN's. The spectrum is of independent electrons on a finer mesh, with the empty bands raised by HSE06's shift. Tauc's line is fitted where α is 100,000 to 400,000 per cm. The index is at 1550 nm, from that spectrum alone. The index leaves out the defects' absorption, below the Tauc gap or under 0.25 eV in r²SCAN. A nearly gapless cell's index can be a fifth from the others'.", "check_against_measurements": {"summary": "Against measurements on chalcogenide films and glasses, this method's mean error, and its root-mean-square error in a change, were: density 3% low and 4% (32 cases, and 1 with no value); Young's modulus 14% low and 20% (32 cases); index 7% high and 11% (18 cases); dielectric constant κ 4% high and 24% (8 cases, and 2 with no value); Tauc gap 22% low and 29% (27 cases). Over amorphous materials of all sorts, they were 1% high and 2% for 50 bond lengths, and 1% high and 13% for 53 coordination numbers. Between like materials the Tauc gap did no better than predicting no change. There were too few cases to judge dielectric constant κ. No formation energy or thermal conductivity was compared.", "properties": {"density": {"bar": "met", "least_change_taken_as_resolved": "10%"}, "Young's modulus": {"bar": "missed, with an error in a change of 20%, against a bar of 13% and 44% for predicting no change", "least_change_taken_as_resolved": "22%"}, "refractive index": {"bar": "missed, with an error in a change of 11%, against a bar of 3.5% and 22% for predicting no change", "least_change_taken_as_resolved": "13%"}, "mean bond length": {"bar": "missed, with an error in a change of 2.7% among films, against a bar of 2% and 22% for predicting no change", "least_change_taken_as_resolved": "4%"}, "mean coordination number": {"bar": "missed, with an error in a change of 13% (15% among films), against a bar of 10% and 69% for predicting no change", "least_change_taken_as_resolved": "17%"}}, "failed": {"Tauc gap, between like materials": "an error in a change of 29%, against a bar of 9% and 24% for predicting no change"}}, "atoms_in_the_cell": {"As": 20, "Ge": 27, "Sn": 5, "Te": 52}, "density_g_per_cm3": 5.282, "youngs_modulus_gpa": 23.729, "mean_coordination": 2.788, "mean_bond_length_angstrom": 2.643, "formation_energy_ev_per_atom": 0.051, "bulk_modulus_gpa": 17.982, "shear_modulus_gpa": 9.269, "failures": [], "structure_from_the_learned_potential": {"cubic_cell_side_angstrom": 14.836, "positions_angstrom": {"As": [[9.469, 5.999, 14.736], [2.109, 0.741, 11.794], [7.598, 1.617, 10.784], [11.152, 0.64, 10.79], [4.575, 3.682, 10.541], [4.436, 4.145, 0.587], [0.978, 1.81, 5.792], [5.597, 2.097, 12.233], [13.227, 9.075, 6.669], [9.404, 1.243, 12.462], [12.965, 8.668, 11.038], [13.803, 1.023, 13.539], [6.97, 14.619, 2.367], [9.112, 14.74, 1.181], [0.428, 3.091, 9.382], [4.431, 14.765, 11.837], [8.681, 14.031, 13.664], [5.733, 12.761, 13.533], [12.344, 12.362, 2.477], [0.928, 9.644, 0.97]], "Ge": [[7.53, 10.581, 6.296], [9.646, 8.56, 9.364], [2.788, 14.626, 2.915], [3.061, 7.007, 8.322], [10.361, 6.371, 12.34], [0.331, 3.839, 1.36], [13.568, 11.6, 4.466], [6.512, 12.585, 9.194], [8.64, 8.557, 7.111], [5.425, 7.486, 5.385], [8.744, 12.792, 5.824], [9.704, 10.185, 12.588], [3.672, 5.644, 11.883], [0.671, 7.081, 8.756], [10.25, 8.564, 3.025], [9.951, 2.218, 0.917], [3.561, 5.962, 2.034], [7.372, 1.169, 5.268], [2.535, 11.558, 0.932], [1.226, 3.866, 7.172], [1.008, 14.043, 10.197], [10.821, 4.246, 9.809], [4.557, 14.044, 9.484], [2.664, 2.267, 9.967], [12.517, 14.118, 12.338], [14.642, 1.663, 2.496], [11.474, 5.416, 1.251]], "Sn": [[5.057, 9.089, 13.667], [9.832, 1.572, 7.758], [4.847, 11.79, 2.44], [1.457, 6.408, 13.482], [8.521, 4.809, 5.557]], "Te": [[8.18, 4.22, 10.496], [10.916, 12.579, 13.776], [3.308, 11.538, 13.218], [3.829, 8.488, 1.465], [3.789, 1.088, 7.889], [8.208, 3.745, 14.529], [6.859, 10.949, 0.341], [7.161, 2.732, 7.303], [0.865, 9.29, 13.208], [8.914, 13.255, 8.51], [11.765, 8.414, 13.444], [11.041, 10.629, 10.207], [12.401, 1.0, 0.878], [14.486, 5.891, 6.686], [12.527, 7.488, 2.376], [6.561, 2.271, 3.092], [14.399, 0.732, 8.567], [2.552, 2.297, 3.663], [5.294, 5.367, 3.914], [8.221, 7.469, 1.771], [12.497, 2.659, 11.869], [13.444, 4.857, 14.433], [6.171, 13.767, 5.781], [14.789, 9.324, 4.511], [0.974, 13.679, 1.289], [0.124, 9.618, 8.643], [8.212, 7.769, 11.401], [5.649, 5.757, 13.678], [11.951, 11.407, 6.532], [14.651, 6.077, 11.054], [4.673, 14.576, 0.998], [0.221, 13.434, 5.538], [1.135, 5.774, 2.942], [2.656, 12.303, 9.158], [10.96, 4.263, 7.094], [2.881, 12.942, 4.957], [10.659, 3.646, 3.007], [11.697, 6.939, 9.347], [2.217, 3.173, 14.412], [6.627, 9.424, 4.107], [13.567, 11.228, 0.443], [3.707, 4.639, 7.498], [9.941, 0.808, 4.925], [10.453, 7.587, 5.484], [6.912, 6.611, 7.444], [5.467, 10.589, 7.896], [13.527, 2.597, 4.718], [4.371, 7.77, 10.421], [3.165, 8.498, 6.183], [10.031, 11.149, 2.663], [14.14, 12.404, 11.282], [6.865, 11.412, 11.519]]}}, "structure_relaxed_by_dft": {"cubic_cell_side_angstrom": 14.978, "positions_angstrom": {"As": [[9.634, 6.106, 14.854], [2.126, 0.772, 11.922], [7.53, 1.554, 10.964], [11.067, 0.55, 10.926], [4.613, 3.666, 10.703], [4.466, 4.289, 0.68], [0.971, 1.728, 5.877], [5.566, 2.087, 12.429], [13.544, 9.052, 6.633], [9.392, 1.274, 12.632], [13.176, 9.028, 10.917], [14.122, 0.808, 13.832], [7.16, 14.874, 2.455], [9.222, 0.035, 1.132], [0.481, 3.134, 9.476], [4.415, 14.912, 12.003], [8.675, 14.172, 13.845], [5.777, 12.792, 13.659], [12.434, 12.46, 2.473], [0.835, 9.911, 1.017]], "Ge": [[7.593, 10.715, 6.282], [9.873, 8.83, 9.318], [2.932, 14.64, 3.082], [3.179, 6.962, 8.395], [10.417, 6.331, 12.356], [0.352, 3.809, 1.355], [13.711, 11.679, 4.45], [6.56, 12.688, 9.324], [8.841, 8.721, 7.056], [5.572, 7.506, 5.463], [8.731, 12.984, 5.86], [9.836, 10.197, 12.642], [3.547, 5.572, 12.026], [0.786, 7.123, 8.799], [10.419, 8.604, 3.01], [10.157, 2.336, 0.737], [3.55, 6.048, 2.198], [7.48, 1.259, 5.417], [2.557, 11.768, 0.924], [1.268, 3.839, 7.217], [1.009, 14.167, 10.384], [10.616, 4.675, 10.225], [4.604, 14.188, 9.641], [2.709, 2.258, 10.059], [12.605, 14.38, 12.548], [14.786, 1.596, 2.455], [11.634, 5.432, 1.234]], "Sn": [[4.306, 9.119, 13.798], [9.931, 1.7, 8.01], [4.957, 11.751, 2.37], [1.299, 6.393, 13.662], [8.719, 4.808, 5.775]], "Te": [[8.018, 4.162, 10.623], [10.92, 12.729, 13.847], [3.22, 11.9, 13.326], [3.684, 8.629, 1.714], [3.803, 1.014, 7.983], [8.248, 3.924, 14.739], [6.677, 10.783, 0.149], [7.237, 2.765, 7.517], [0.962, 9.323, 13.445], [8.899, 13.464, 8.555], [11.968, 8.413, 13.254], [11.1, 10.948, 10.315], [12.623, 0.895, 0.862], [14.68, 5.907, 6.756], [12.684, 7.587, 2.209], [6.786, 2.366, 3.172], [14.504, 0.752, 8.842], [2.783, 2.136, 3.946], [5.427, 5.397, 3.964], [8.386, 7.534, 1.773], [12.208, 2.866, 11.393], [13.553, 4.69, 14.524], [6.2, 13.998, 5.698], [0.002, 9.449, 4.365], [1.083, 13.998, 1.339], [0.364, 9.691, 8.487], [8.416, 7.805, 11.266], [5.483, 5.964, 13.859], [12.165, 11.32, 6.564], [14.728, 6.338, 11.095], [4.842, 14.614, 1.161], [0.314, 13.507, 5.522], [1.113, 5.666, 3.033], [2.685, 12.42, 9.394], [11.068, 4.391, 7.481], [2.87, 12.719, 4.913], [10.794, 3.676, 2.988], [12.059, 7.428, 9.149], [2.32, 3.209, 14.624], [6.723, 9.457, 4.151], [13.632, 11.415, 0.38], [3.781, 4.595, 7.532], [10.072, 0.928, 5.177], [10.64, 7.623, 5.466], [7.085, 6.761, 7.534], [5.596, 10.672, 7.982], [13.686, 2.49, 4.716], [4.412, 7.711, 10.565], [3.306, 8.511, 6.261], [10.15, 11.181, 2.708], [14.211, 12.601, 11.463], [6.875, 11.463, 11.629]]}}, "run_times": ["melt and quench on a learned NEP in LAMMPS, and an anneal on PET-MAD-S 1.6, 6 runs (96 to 104 atoms): 677 to 746 s each on 4 vCPUs (Intel Xeon).", "r²SCAN+rVV10 relaxation in VASP, 6 runs (96 to 104 atoms): 794 to 2,259 s each on 16 vCPUs (AMD EPYC, Intel Xeon).", "r²SCAN response to a field in VASP, 2 runs (96 atoms): 1,524 to 1,848 s each on 16 vCPUs (Intel Xeon).", "r²SCAN+rVV10 force constants in VASP, 2 runs (96 atoms): 527 to 1,161 s each on 16 vCPUs (AMD EPYC, Intel Xeon).", "r²SCAN+rVV10 elastic constants in VASP, 6 runs (96 to 104 atoms): 891 to 2,037 s each on 16 vCPUs (AMD EPYC, Intel Xeon).", "HSE06 levels in VASP, 4 runs (96 to 104 atoms): 186 to 212 s each on 16 vCPUs (AMD EPYC, Intel Xeon).", "r²SCAN optical spectrum in VASP, 4 runs (96 to 104 atoms): 318 to 887 s each on 16 vCPUs (AMD EPYC, Intel Xeon).", "r²SCAN response to a field in VASP, with no result, 2 runs: 114 to 115 s each on 16 vCPUs (AMD EPYC)."]}